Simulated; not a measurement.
{"formula": "Fe9Co7", "space_group": "Pm-3m", "property": "surface energy and work function", "of": {"face": "(1 0 0)", "terminations": ["4 Co, with 4 Fe at 1.42 Å beneath it as cut", "4 Fe, with FeCo3 at 1.42 Å beneath it as cut"]}, "method": {"name": "r²SCAN on a slab", "program": "dft", "known_error": "In our r²SCAN tests on four faces of Fe and Ni, work functions were 0.25 to 1.0 eV too low, and Fe's mean surface energy matched measurement; other magnets' are untested."}, "notes": ["The slab was started in the crystal's magnetic order, and no other was tried at the face.", "The surface stress is rough: in our test on one face of a metal, it went from 0.8 to 1.9 N/m with the mesh and the thickness.", "The moments are sizes, for each element's outermost atoms, however deep those lie. Each is within a sphere whose radius is about 0.4 of its atom's shortest bond, so a change in that bond at the face changes the value by that alone.", "The cut breaks 52.7 Fe–Co (2.45 to 2.84 Å), 12.4 Fe–Fe (2.83 Å) and 9.3 Co–Co (2.84 Å) bonds per nm², for the two new faces together.", "The slab's two sides differ, so its energy and stress are their means, and any pair of numbers is in the order of the terminations.", "The slab is bare and stoichiometric. A learned potential (PET-OMat) chose its cut and starting positions, from which r²SCAN relaxed it, with its middle held. A reconstruction may have been missed, and no other thickness was tried.", "The remaining notes are on the crystal's structure and ground state.", "r²SCAN can give a metal moments that are too large, or that the real one lacks, and can choose the wrong order."], "values": {"mean_surface_energy_J_per_m2": 3.02, "work_function_eV": [4.02, 3.74], "mean_tensile_surface_stress_averaged_over_directions_N_per_m": 2.7, "outer_atoms_move_out_from_slab_middle_A": [{"Co": -0.08}, {"Fe": -0.04}], "moment_within_spheres_of_topmost_atoms_μB": [{"Co": 1.98, "Fe": 2.89}, {"Co": 1.94, "Fe": 3.2}], "their_moment_within_spheres_in_the_crystal_μB": [{"Co": 1.94, "Fe": 3.04}, {"Co": 1.94, "Fe": 3.04}]}, "structure": {"cell": {"a": 5.677}, "sites": [["Fe", "1a", 0, 0, 0], ["Fe", "8g", 0.2504, 0.2504, 0.2504], ["Co", "1b", 0.5, 0.5, 0.5], ["Co", "3c", 0, 0.5, 0.5], ["Co", "3d", 0.5, 0, 0]], "relaxed_in": "r²SCAN", "starting_structure": "a calculated one from the Materials Project", "slab": {"atoms": 32, "thickness_A": 11.4, "surface_cell": {"a": 5.68, "b": 5.68, "gamma": 90.0}}}, "ground_state": {"method": "r²SCAN", "program": "dft", "energy_above_hull_meV_per_atom": 0, "magnetic_order": "ferromagnetic"}, "run_times": {"this_property": ["The learned potential PET-OMat, first guess at the structure, which DFT may not use (16 atoms): 10 s on 4 vCPUs (AMD EPYC).", "The learned potential PET-OMat, screening and relaxations of candidate slabs, 3 runs (at most 96 atoms): from 32 s (1 face) to 73 s (7 faces) on 16 vCPUs (AMD EPYC), summing to 2.3 min.", "r²SCAN relaxation in a fixed cell, 2 runs (spin-polarised, cell with vacuum): 82 s (32 atoms, 49 k-points, 4 steps) and 2.0 min (48 atoms, 35 k-points, 5 steps) on 16 vCPUs.", "r²SCAN single point (48 atoms, 70 k-points, spin-polarised, cell with vacuum): 7 s on one H100 GPU.", "r²SCAN single point, 3 runs (spin-polarised): from 2.2 min (16 atoms, 1,200 k-points) to 3.6 min (16 atoms, 1,190 k-points) on 4 vCPUs (Intel Xeon), summing to 9.2 min.", "r²SCAN relaxation in a fixed cell, 2 runs (64 atoms, 25 k-points, spin-polarised, cell with vacuum): 2.7 min (6 steps) and 5.5 min (5 steps) on 16 vCPUs.", "r²SCAN single point (64 atoms, 49 k-points, spin-polarised, cell with vacuum): 8 s on one H100 GPU.", "r²SCAN single point (16 atoms, 980 k-points, spin-polarised): 2.9 min on 4 vCPUs (AMD EPYC 9R45).", "r²SCAN single point (64 atoms, 49 k-points, spin-polarised, cell with vacuum): 1.9 min on 16 vCPUs (AMD EPYC).", "Together these used 5.0 vCPU-hours and 16 s of an H100.", "These runs were for 4 cuts of its faces together."]}}